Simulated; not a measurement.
{"formula": "Sc5AsTe5", "space_group": "C2/m", "property": "surface energy and work function", "of": {"face": "(0 0 1)", "termination": "half a plane of Te, with Te at 1.26 Å and Sc at 1.43 Å beneath it as cut"}, "method": {"name": "r²SCAN+rVV10 on a slab", "program": "dft", "known_error": "In our r²SCAN tests, work functions were 0.2 eV too low on average and up to 0.7 (37 faces of 16 crystals), and five elements' mean surface energies within 21% of measurement; compounds' are untested."}, "notes": ["The surface stress is rough: in our test on one face of a metal, it went from 0.8 to 1.9 N/m with the mesh and the thickness.", "The cut leaves half of one plane on each side, and a face that ends in a whole plane can have very different values.", "The cut breaks 10.8 Sc–Te (2.85 to 3.01 Å) bonds per nm², for the two new faces together.", "The slab is bare and stoichiometric. A learned potential (PET-OMat) chose its cut and starting positions, from which r²SCAN+rVV10 relaxed it. A reconstruction may have been missed, and no other thickness was tried.", "The values leave out spin–orbit coupling."], "values": {"surface_energy_J_per_m2": 0.69, "work_function_eV": 4.36, "tensile_surface_stress_averaged_over_directions_N_per_m": 0.7, "outer_atoms_move_out_from_slab_middle_A": {"Te": 0.06}}, "structure": {"cell": {"a": 12.867, "b": 5.78, "c": 8.125, "beta": 108.64}, "sites": [["Sc", "2a", 0, 0, 0], ["Sc", "4i", 0.3434, 0, 0.1582], ["Sc", "4i", 0.3462, 0, 0.6857], ["As", "2b", 0, 0.5, 0], ["Te", "2d", 0, 0.5, 0.5], ["Te", "4i", 0.1644, 0, 0.8254], ["Te", "4i", 0.1709, 0, 0.3358]], "relaxed_in": "r²SCAN+rVV10", "starting_structure": "a calculated one from the Alexandria database", "slab": {"atoms": 44, "thickness_A": 15.4, "surface_cell": {"a": 7.05, "b": 10.8, "gamma": 102.4}}}, "ground_state": {"method": "r²SCAN+rVV10", "program": "dft", "energy_above_hull_meV_per_atom": 44, "magnetic_order": "none"}, "notes_on_the_results": {"notes": ["Another cut of this face gives 0.74 J/m², as the mean of its two sides."]}, "run_times": {"this_property": ["The learned potential PET-OMat, first guess at the structure, which DFT may not use (11 atoms): 14 s on 4 vCPUs (AMD EPYC).", "The learned potential PET-OMat, screening and relaxations of candidate slabs, 3 runs (at most 112 atoms): from 40 s (1 face) to 3.4 min (15 faces) on 16 vCPUs, summing to 5.1 min.", "r²SCAN+rVV10 relaxation in a fixed cell, 3 runs (cell with vacuum): from 51 s (44 atoms, 15 k-points, 5 steps) to 3.2 min (44 atoms, 24 k-points, 4 steps) on 16 vCPUs, summing to 5.5 min.", "r²SCAN+rVV10 relaxation in a fixed cell (22 atoms, 28 k-points, cell with vacuum, 4 steps): 5 s on one H100 GPU.", "r²SCAN+rVV10 single point, 5 runs: from 74 s (22 atoms, 432 k-points) to 3.6 min (44 atoms, 48 k-points, cell with vacuum) on 16 vCPUs, summing to 11 min.", "r²SCAN+rVV10 single point (11 atoms, 900 k-points): 4 s on one H100 GPU.", "r²SCAN+rVV10 single point, 2 runs: 97 s (11 atoms, 720 k-points) and 2.1 min (22 atoms, 60 k-points, cell with vacuum) on 4 vCPUs (AMD EPYC 9R45).", "Together these used 6.1 vCPU-hours and 9 s of an H100.", "These runs were for 4 cuts of its faces together."]}}